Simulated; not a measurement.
{"formula": "NpB4", "space_group": "P4/mbm", "property": "surface energy and work function", "of": {"face": "(1 1 0)", "terminations": ["B, with 2 B at 0.55 Å beneath it as cut", "Np2B2, with B at 0.88 Å beneath it as cut"]}, "method": {"name": "r²SCAN on a slab", "program": "dft", "known_error": "In our r²SCAN tests on four faces of Fe and Ni, work functions were 0.25 to 1.0 eV too low, and Fe's mean surface energy matched measurement; other magnets' are untested."}, "notes": ["The slab was started in the crystal's magnetic order, and no other was tried at the face.", "Its f electrons can settle in other orbitals than the crystal's, which isn't checked directly. In our tests that moved a metal's surface energy by about 0.1 J/m², and made an oxide's far too high.", "The surface stress is rough: in our test on one face of a metal, it went from 0.8 to 1.9 N/m with the mesh and the thickness.", "The moments are sizes, for each element's outermost atoms, however deep those lie. Each is within a sphere whose radius is about 0.4 of its atom's shortest bond, so a change in that bond at the face changes the value by that alone.", "The cut breaks 48.9 Np–B (2.74 to 2.88 Å), 12.2 Np–Np (3.69 Å) and 7.3 B–B (1.72 to 1.76 Å) bonds per nm², for the two new faces together.", "The slab's two sides differ, so its energy and stress are their means, and any pair of numbers is in the order of the terminations.", "The slab is bare and stoichiometric. A learned potential (PET-OMat) chose its cut and starting positions, from which r²SCAN relaxed it, with its middle held. A reconstruction may have been missed, and no other thickness was tried.", "The values leave out spin–orbit coupling.", "The remaining notes are on the crystal's structure and ground state.", "A partly filled 5f shell has several states in r²SCAN, and a calculation can end in one that is up to 0.1 eV per atom above the lowest, with another gap and another ranking of the magnetic orders. In our tests, r²SCAN's volumes for metals with moments on uranium, plutonium or americium ran from 6% too small to 15% too large.", "The ground state's moments on neptunium are the spins alone, without the orbital moments that spin–orbit coupling brings. The real moments on neptunium, and their order, may be quite different, and in many such metals they vanish.", "DFT can miss strong correlation in the 5f bands of neptunium, so the real states at the Fermi level may be quite different.", "r²SCAN can give a metal moments that are too large, or that the real one lacks, and can choose the wrong order."], "structure": {"cell": {"a": 7.129, "c": 4.056}, "sites": [["Np", "4g", 0.1831, 0.6831, 0], ["B", "4e", 0, 0, 0.2021], ["B", "4h", 0.4127, 0.9127, 0.5], ["B", "8j", 0.0397, 0.1759, 0.5]], "relaxed_in": "r²SCAN", "starting_structure": "a calculated one from the Materials Project", "slab": {"atoms": 120, "thickness_A": 15.1, "surface_cell": {"a": 8.11, "b": 10.08, "gamma": 90.0}}}, "values": {"mean_surface_energy_J_per_m2": 2.6, "work_function_eV": [4.7, 2.67], "mean_tensile_surface_stress_averaged_over_directions_N_per_m": 0.6, "outer_atoms_move_out_from_slab_middle_A": [{"B": -0.5}, {"Np": -0.13, "B": -0.23}], "moment_within_spheres_of_topmost_atoms_μB": [{"Np": 3.2}, {"Np": 3.57}], "their_moment_within_spheres_in_the_crystal_μB": [{"Np": 3.31}, {"Np": 3.31}]}, "ground_state": {"method": "r²SCAN", "program": "dft", "energy_above_hull_meV_per_atom": 0, "magnetic_order": "antiferromagnetic"}, "run_times": {"this_property": ["The learned potential PET-OMat, first guess at the structure, which DFT may not use (40 atoms): 11 s on 4 vCPUs (Intel Xeon).", "The learned potential PET-OMat, screening and relaxations of candidate slabs, 5 runs: from 9 s (at most 96 atoms) to 7.1 min (at most 200 atoms, 9 faces) on 16 vCPUs, summing to 12 min.", "r²SCAN relaxation in a fixed cell, with its SCF unconverged, 3 runs (120 atoms, 16 k-points, spin-polarised, cell with vacuum): 62 min to 3.2 h each on 16 vCPUs (AMD EPYC), summing to 5.9 h.", "r²SCAN relaxation in a fixed cell (120 atoms, 16 k-points, spin-polarised, cell with vacuum, 7 steps): 4.1 h on 32 vCPUs (AMD EPYC).", "r²SCAN relaxation in a fixed cell, 2 runs (spin-polarised, cell with vacuum): 49 min (80 atoms, 30 k-points, 7 steps) and 3.2 h (120 atoms, 20 k-points, 8 steps) on 16 vCPUs (AMD EPYC).", "r²SCAN single point, with its SCF unconverged, 2 runs (120 atoms, 36 k-points, spin-polarised, cell with vacuum): 63 min to 1.7 h each on 32 vCPUs (AMD EPYC).", "r²SCAN single point, with its SCF unconverged (80 atoms, 56 k-points, spin-polarised, cell with vacuum): 59 min on 16 vCPUs (AMD EPYC).", "r²SCAN single point, out of memory (120 atoms, 36 k-points, spin-polarised, cell with vacuum): 7 s on 32 vCPUs (AMD EPYC).", "r²SCAN relaxation in a fixed cell, out of memory (120 atoms, 16 k-points, spin-polarised, cell with vacuum): 4 s on 32 vCPUs (AMD EPYC).", "r²SCAN single point, 2 runs (spin-polarised, cell with vacuum): 39 min (80 atoms, 56 k-points) and 74 min (120 atoms, 42 k-points) on 32 vCPUs (AMD EPYC).", "r²SCAN single point, 2 runs (40 atoms, spin-polarised): 4.6 min (560 k-points) and 6.2 min (546 k-points) on 16 vCPUs (AMD EPYC).", "Together these used 459 vCPU-hours.", "These runs were for 4 cuts of its faces together."]}}